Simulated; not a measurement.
{"formula": "SiO2", "space_group": "C2/c", "property": "point defect", "of": {"defect": "Al on Si's site", "site": ["Si", "8f", 0.216, 0.4081, 0.4588]}, "method": {"name": "r²SCAN supercell at one k-point, searched from several starting structures in PBEsol, corrected for its size, and set against HSE06's band edges", "program": "VASP 6.6.1, with our DFT code for the band edges and the permittivity, and pydefect 0.10.1 for the correction", "known_error": "Twenty-four acceptors' levels were 0.26 eV from measured ones on average, and mostly too deep, and localised holes were up to 0.8 eV too deep; formation energies were 0.5 eV off for Schottky and Frenkel pairs, nearly all in halides, and a like calculation of neutral oxygen vacancies was 0.8 eV off."}, "notes": ["The remaining notes are on the crystal's structure and ground state.", "The measured crystal that matches it was made under high pressure, and may be only metastable at normal pressure.", "A real form can lie above another if it is made at high pressure or temperature. DFT can also misrank two forms, as r²SCAN puts rutile above anatase, and hcp Co above bcc.", "The gap in r²SCAN is typically 20 to 30% too narrow, by our tests."], "caution": "Some of these results are doubtful; see the notes after them.", "structure": {"cell": {"a": 7.148, "b": 12.396, "c": 7.134, "beta": 119.56}, "sites": [["Si", "8f", 0.1822, 0.1415, 0.0725], ["Si", "8f", 0.216, 0.4081, 0.4588], ["O", "4c", 0.25, 0.25, 0], ["O", "4e", 0, 0.3659, 0.25], ["O", "8f", 0.0759, 0.1261, 0.5606], ["O", "8f", 0.209, 0.4617, 0.977], ["O", "8f", 0.2343, 0.3536, 0.6721]], "relaxed_in": "r²SCAN", "starting_structure": "a measured one from the Crystallography Open Database"}, "values": {"host_band_gap_eV": 7.71, "stable_charges": [0, -1], "further_charges_may_be_stable": true, "transition_levels": [{"charges": "0/-1", "above_valence_band_eV": 2.34, "below_conduction_band_eV": 5.37, "kind": "hole localised at the defect"}], "formation_energy_with_fermi_level_at_valence_band_top_eV": {"+2": 2.32, "0": 1.78, "-1": 4.12}, "formation_energy_with_fermi_level_in_mid_gap_eV": 0.27, "growth_for_these_energies": {"favours_the_defect": "most", "chemical_potentials_from_elements_at_0_K_eV": {"Al": -6.67, "Si": -6.82}, "in_equilibrium_with": ["O₂ gas at 1000 K and 1 bar", "solid Al₂SiO₅ from the Materials Project"]}, "unpaired_electrons": {"0": 1, "-1": 0}, "capture_of_a_carrier": {"charge_before": 0, "captures": "electron", "zero_phonon_line_eV": 5.37, "relaxation_energy_eV": 1.5, "mean_phonon_energy_meV": 87, "huang_rhys_factor": 17.3, "classical_barrier_to_nonradiative_capture_eV": 2.48, "emission_peak_if_radiative_eV": 3.86, "emission_width_at_300_K_eV": 0.88}}, "ground_state": {"method": "r²SCAN", "program": "our DFT code", "energy_above_hull_meV_per_atom": 14, "magnetic_order": "none"}, "notes_on_the_results": {"notes": ["Charges from +3 to −1 were calculated, in a supercell of 96 atoms whose images lie 11.3 Å apart. There, at one mean-value k-point, away from Γ, VASP relaxed 21 defect structures with PBEsol, and then, with r²SCAN, the best at each charge that the defect held. A relaxation stops, often at its first step in the second functional, once it is predicted to gain under 4 meV more in the first or 8 meV in the second, and that gain is counted. One that runs out of steps may have up to 50 meV left. The size correction (after Kumagai and Oba) uses a static permittivity of 5.0 to 5.2 by axis. Of two sites it is on the one that is lowest at a charge of −1, by 0.01 eV in PBEsol. Its other charges were started only there, and on another site its levels may differ.", "Aligned by the mean electrostatic potential, HSE06's valence-band top lies 0.88 eV below r²SCAN's, and its conduction-band bottom 0.29 eV above r²SCAN's, whose gap is 6.53 eV with the supercell's settings. Unless it is said below, a deep level stays put while those edges move, so its depth changes by that edge's shift.", "At the level (0/−1) the hole is localised on a single O (one with 1 Al and 1 Si neighbours). Its energy is taken from the orbital that it empties, in the distorted cell with that orbital filled, since r²SCAN would spread it out, and moves with the valence-band top from r²SCAN to HSE06. It isn't known whether the defect can turn positive, since no starting structure put a second hole into the first one's distortion.", "At a charge of −1, it has 4 O at 1.71 to 1.74 Å, where Si had 4 O at 1.62 Å. At a charge of 0 the defect has the localised hole. 82% of its orbital is on one O, with 7% on another O nearby. The first O's bond to Si, of 1.58 Å, lengthens by 0.10 Å, and its bond to Al, of 1.74 Å, lengthens by 0.13 Å.", "At a charge of 0 the defect can capture an electron from the conduction-band bottom, which frees 5.37 eV. The atoms then move, by 2.3 amu^½ Å in mass-weighted distance, and give 1.50 eV to phonons, so the emission peaks at 3.86 eV. Of that relaxation, 0.38 eV is the correction for the cell's size, mostly for the ions' polarisation beyond it. The motion and its forces are only those within the cell. By the forces that set off that motion, the phonons' mean energy is 87 meV, and so the Huang–Rhys factor is 17. That makes the band 0.85 eV wide at half its height in the cold, and 0.88 eV at 300 K. The two states' parabolas cross 2.5 eV up, which is the classical barrier to capture without light. Any error in HSE06's gap passes into these energies. Stiff modes rule the phonons' mean energy, so the Huang–Rhys factor is a lower bound. In our tests in GaN, this method's emission peaks were 0.15 to 0.9 eV too low.", "These further numbers aren't settled. A state at a charge of +1 isn't counted, since this method can't put a further, loosely held hole on the same footing as the trapped first one. If it is counted, then by r²SCAN's own states, at +3, +2, +1, 0 and −1, without the trapped one, (+1/0) lies 0.67 eV above the valence-band top.", "By this method a hole also traps itself in the perfect crystal, by 0.60 eV, so no more than the rest of its depth binds it to the defect.", "O₂ is taken as no richer than at 1000 K and 1 bar, and all else is at 0 K. With the Fermi level less than 3.58 eV below the conduction-band bottom its energy is below zero, so it would form until it had pushed the Fermi level back.", "Only the nearest neighbours are listed, so longer bonds may be left out. HSE06 often makes so wide a gap too narrow, by a few tenths of an eV or, in the widest, by over 2 eV, so levels may lie further from one edge or both than is given, and one just inside the true gap may be missed. The edges' error also passes into the formation energies of charged states, and of those with a shallow or localised carrier.", "The remaining notes are on the crystal's structure and ground state.", "The crystal lies 14 meV per atom above another structure of this formula, a measured one (COD 9005017) in space group P3_221."]}, "run_times": {"this_property": ["Our DFT code, r²SCAN single point (24 atoms, 40 k-points): 9 s on 4 vCPUs (Intel Xeon Platinum 8488C).", "Our DFT code, HSE06 single point with band energies (24 atoms, 3×3×3 k-mesh, bands at 1 k-point): 50 s on 16 vCPUs (Intel Xeon).", "Our DFT code, r²SCAN single point with band energies (24 atoms, 4×4×4 k-mesh, bands at 4 k-points): 15 s on 4 vCPUs (Intel Xeon 6975P-C).", "Our DFT code, r²SCAN DFPT Γ-point phonons, permittivity and Born charges with their ground state (24 atoms, 40 k-points, further k-points of its own for the field's response): 2.4 min on 4 vCPUs (Intel Xeon 6975P-C).", "pydefect, finite-size charge corrections, 31 runs: 2 to 3 s each on 4 vCPUs, summing to 67 s.", "Its runs, timed or not, include those on the perfect crystal, and any on an element, but not those behind its hull of competing phases."]}}